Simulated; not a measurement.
{"formula": "Sr2Ca(BO3)2", "space_group": "R-3m", "property": "point defect", "of": {"defect": "interstitial H"}, "method": {"name": "r²SCAN supercell at one k-point, searched from several starting structures in PBEsol, corrected for its size, and set against HSE06's band edges", "program": "VASP 6.6.1, with our DFT code for the band edges and the permittivity, and pydefect 0.10.1 for the correction"}, "notes": ["Charges from +1 to −1 were calculated, in a supercell of 66 atoms whose images lie 10.0 Å apart. There, at one mean-value k-point, away from Γ, VASP relaxed eight defect structures with PBEsol, and then, with r²SCAN, the best at each charge that the defect held. A relaxation stops, often at its first step in the second functional, once it is predicted to gain under 4 meV more in the first or 8 meV in the second, and that gain is counted. One that runs out of steps may have up to 50 meV left. The size correction (after Kumagai and Oba) uses a static permittivity of 8.8 to 12.8 by axis.", "Only its likeliest places were calculated, so a lower one may have been missed. Only the nearest neighbours are listed, so longer bonds may be left out.", "The remaining notes are on the crystal's structure and ground state.", "The gap in r²SCAN is typically 20 to 30% too narrow, by our tests."], "caution": "Some of these results are doubtful; see the notes after them.", "values": {"stable_charges": null, "transition_levels": null, "formation_energy_with_fermi_level_at_valence_band_top_eV": null, "formation_energy_with_fermi_level_in_mid_gap_eV": null}, "structure": {"cell": {"a": 5.293, "c": 17.506}, "sites": [["Sr", "6c", 0, 0, 0.2103], ["Ca", "3a", 0, 0, 0], ["B", "6c", 0, 0, 0.4224], ["O", "18h", 0.1504, 0.8496, 0.5773]], "relaxed_in": "r²SCAN", "starting_structure": "a calculated one from the Open Quantum Materials Database"}, "ground_state": {"method": "r²SCAN", "program": "our DFT code", "energy_above_hull_meV_per_atom": 30, "magnetic_order": "none"}, "notes_on_the_results": {"notes": ["The band edges are HSE06's, by our DFT code, 5.2 eV apart. Aligned by the mean electrostatic potential, HSE06's valence-band top lies 0.80 eV below r²SCAN's, and its conduction-band bottom 0.25 eV above r²SCAN's, whose gap is 4.17 eV with the supercell's settings. Unless it is said below, a deep level stays put while those edges move, so its depth changes by that edge's shift.", "The defect's levels aren't settled, since at a charge of +1 the whole cell rearranged. Started from the same rearrangement, the perfect supercell falls by 0.27 eV in PBEsol, so at the search's rough settings the crystal itself isn't stable.", "The study goes on without counting those runs of the defect, so none of the numbers below is settled. That leaves no calculated state at a charge of +1, though one there may be stable. It may lie far lower, so any formation energy below may be far too high, and any charge beyond those that were calculated is a guess. As the Fermi level rises through the gap, the defect's charge goes from 0 to −1. (0/−1) lies 2.09 eV above the valence-band top and 3.13 eV below the conduction-band bottom: its hole traps itself on and around one H (one with 1 B and 1 Sr neighbours). That comes from the closed shell's own orbital, counted from the band edge, which avoids the self-interaction that spreads such a carrier. This level moves with that edge, so HSE06's shift is no part of its depth.", "At a charge of −1, it has 1 B at 1.33 Å. At a charge of 0 the defect has the trapped hole. 39% of its orbital is on one H, with 43% in all on three O and 7% on one Sr nearby. The H's bond to B, of 1.33 Å, lengthens by 0.22 Å, and its bond to Sr, of 2.27 Å, lengthens by 0.08 Å. The angle between those two bonds closes from 180° to 162°.", "Formation energy, not settled: 2.26 eV with the Fermi level in mid-gap (2.77 eV at the valence-band top and −0.35 eV at the conduction-band bottom), under the conditions of growth that favour the defect most, with a chemical potential, counted from the element at 0 K, of −0.71 eV for H, in equilibrium with H₂ gas at 1000 K and 1 bar. Steam and other gaseous compounds are counted only as solids at 0 K, so in a crystal that hydrogen reduces easily the true energy is higher. Where the energy is below zero, the defect would form until it had moved the Fermi level.", "At a charge of 0 the defect can capture an electron from the conduction-band bottom, which frees 3.13 eV. Its luminescence isn't settled, since its levels aren't, so these numbers are only for information. The atoms then move, by 2.1 amu^½ Å in mass-weighted distance, and give 1.57 eV to phonons, so the emission peaks at 1.56 eV. Of that relaxation, 0.51 eV is the correction for the cell's size, mostly for the ions' polarisation beyond it. The motion and its forces are only those within the cell. By the forces that set off that motion, the phonons' mean energy is 99 meV, and so the Huang–Rhys factor is 16. That makes the band 0.93 eV wide at half its height in the cold, and 0.95 eV at 300 K. The two states' parabolas cross 0.39 eV up, which is the classical barrier to capture without light. Any error in HSE06's gap passes into these energies.", "At a charge of +1 at least one starting structure didn't settle, or rearranged the whole cell, and is left out. No starting structure at −1 was made from the proton's own structure, with both electrons left to the host. In some easily reduced crystals such a state has lain 0.6 to 1.6 eV below the states at a charge of −1 that this search finds.", "These further numbers aren't settled. A state at a charge of +1 isn't counted, since the whole cell rearranged. If it is counted, then by r²SCAN's own states, at +1, 0 and −1, without the trapped one, (+1/−1) lies 1.49 eV below the conduction-band bottom. A rearranged cell's energy may include the 0.27 eV that the perfect supercell gains too. The formation energy in mid-gap is then 0.03 eV, under the conditions of growth that favour the defect most. From H₂ gas at 1000 K and 1 bar, the state at a charge of +1 in which the whole cell rearranged costs −2.58 eV with the Fermi level at the valence-band top.", "The remaining notes are on the crystal's structure and ground state.", "Another structure of this formula, one from OQMD in space group C2/m, lies 27 meV per atom below the crystal."], "on_the_method": {"known_error": "This sort of defect wasn't checked systematically, but donors' levels deeper than 0.1 eV were 0.4 eV from measured ones on average, and anion vacancies' 0.6 eV; formation energies were 0.5 eV off for Schottky and Frenkel pairs, nearly all in halides, and a like calculation of neutral oxygen vacancies was 0.8 eV off."}}, "run_times": {"this_property": ["Our DFT code, r²SCAN single point (11 atoms, 108 k-points): 6 s on 4 vCPUs (AMD EPYC).", "Our DFT code, HSE06 single point with band energies (11 atoms, 50 k-points, bands at 1 k-point): 22 s on 16 vCPUs (AMD EPYC).", "Our DFT code, r²SCAN single point with band energies (11 atoms, 196 k-points, bands at 4 k-points): 11 s on 4 vCPUs (AMD EPYC).", "Our DFT code, r²SCAN DFPT Γ-point phonons, permittivity and Born charges with their ground state (11 atoms, 108 k-points, further k-points of its own for the field's response): 19 s on 16 vCPUs (AMD EPYC).", "pydefect, finite-size charge corrections, 19 runs: 2 to 4 s each on 4 vCPUs (AMD EPYC), summing to 53 s.", "Its runs, timed or not, include those on the perfect crystal, and any on an element, but not those behind its hull of competing phases."]}}